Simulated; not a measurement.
{"material": "amorphous Al₀.₆B₀.₄O₁.₀₉N₀.₂₇ on 4H-SiC", "family": "amorphous insulators on GaN and silicon carbide", "design": {"channel": "4H-SiC", "host": "Al", "guest": "B", "share": 0.4, "nitrogen": 0.2}, "what": "one cell of amorphous Al₀.₆B₀.₄O₁.₀₉N₀.₂₇", "formula": "Al33B22N15O60", "method": "Quenched from the melt with the learned potential PET-MAD, which also gave the vibrations, and relaxed with its cell in r²SCAN (our DFT code). The gap with vibrations is from one snapshot, so its difference from the gap at rest is noisy. A gap is at Γ. It passes over one filled level for every 20 anions, and up to as many empty ones that are spread over fewer than ten atoms. The optical permittivity is from r²SCAN in VASP.", "check_against_measurements": {"summary": "Barriers for holes were compared with 18 photoemission values from three groups, mostly of simple oxides on GaN. A change of insulator within one group's values was 0.63 eV off, against 1.03 eV for predicting no change, but among the metal oxides alone it was hardly better than predicting no change. Barriers for electrons failed the same check (1.6 eV off, no better than no change), and oxynitrides, the interface's own dipole and the other properties are unchecked.", "properties": {"barrier for holes": {"bar": "missed, with an error in a change of 0.63 eV, where 0.5 was allowed and predicting no change gives 1.03", "least_change_taken_as_resolved": "0.65 eV"}}, "failed": {"barrier for electrons": "an error in a change of 1.63 eV, against a bar of 0.50 and 1.60 for predicting no change"}}, "known_limit": "Against 12 measured cases on GaN and SiC, ten of this method's conduction edges were within about 0.8 eV, as often high as low. MgO's was about 3 eV too low, and that of an oxide of Al and Ti 1.5 eV too high. So a change in the barrier for electrons between insulators was no better than predicting none.", "caveats": ["By our own rule, a cell is partly crystallised if its cations' strongest Bragg peak is over half a perfect crystal's. Glassy ones have 0.15 to 0.4 of it, and some lie between.", "The hybrid's gaps of these glasses can miss those of real films by about 2 eV either way. Silica's is 9.9 eV against a measured 8.9 (Afanas'ev and Stesmans, 2000), and MgO's barriers on GaN are 2.3 eV for holes and 0.1 for electrons, against a measured 1.2 and 2.8 (Supardan and colleagues, 2019)."], "quench_ps": 13.8, "partly_crystallised": false, "density_g_cm3": 2.485, "optical_permittivity_zz": 2.643, "gap_ev": {"r2scan": 4.147, "hse06": 5.233, "dielectric_dependent_pbe0": 7.242, "dielectric_dependent_pbe0_with_vibrations": 7.097}, "cations": {"Al": {"anions_around": 4.424, "median_bond_angstrom": 1.836}, "B": {"anions_around": 2.864, "median_bond_angstrom": 1.4}}, "largest_force_left_ev_angstrom": 0.037, "structure_from_learned_potential": {"lattice_angstrom": [[11.59, 0.0, 0.0], [0.0, 11.59, 0.0], [0.0, 0.0, 11.59]], "sites_fractional": [["O", 0.5804, 0.7297, 0.2153], ["Al", 0.5714, 0.8741, 0.2791], ["Al", 0.0268, 0.2986, 0.1911], ["B", 0.3029, 0.3849, 0.8623], ["N", 0.6606, 0.3247, 0.7696], ["O", 0.0464, 0.0582, 0.4768], ["O", 0.7111, 0.3237, 0.3641], ["O", 0.1913, 0.7988, 0.2302], ["Al", 0.1344, 0.2887, 0.71], ["O", 0.539, 0.5487, 0.8345], ["Al", 0.8948, 0.5934, 0.2704], ["O", 0.9729, 0.4944, 0.9055], ["O", 0.3428, 0.3786, 0.4954], ["B", 0.1495, 0.5422, 0.6647], ["N", 0.2655, 0.8494, 0.9945], ["N", 0.9975, 0.829, 0.5432], ["O", 0.1776, 0.8135, 0.4411], ["B", 0.4463, 0.3765, 0.234], ["Al", 0.2928, 0.5179, 0.0835], ["O", 0.0155, 0.2416, 0.5689], ["O", 0.4274, 0.9049, 0.2429], ["O", 0.0671, 0.5914, 0.7212], ["B", 0.0824, 0.5163, 0.2993], ["O", 0.9343, 0.7036, 0.9009], ["O", 0.3654, 0.0308, 0.6533], ["Al", 0.7555, 0.5983, 0.6279], ["N", 0.1807, 0.1507, 0.6261], ["O", 0.6906, 0.6457, 0.9243], ["Al", 0.8441, 0.8187, 0.9561], ["Al", 0.2328, 0.7358, 0.1009], ["Al", 0.6628, 0.6667, 0.3637], ["B", 0.466, 0.5153, 0.7504], ["O", 0.8458, 0.1121, 0.0754], ["O", 0.8828, 0.0844, 0.7207], ["B", 0.6757, 0.2403, 0.6788], ["O", 0.6081, 0.0365, 0.0477], ["Al", 0.8385, 0.8321, 0.2066], ["Al", 0.3968, 0.8273, 0.9126], ["N", 0.2641, 0.0488, 0.1069], ["Al", 0.9106, 0.2194, 0.6724], ["O", 0.3691, 0.467, 0.2144], ["O", 0.1721, 0.4255, 0.6452], ["Al", 0.4664, 0.6138, 0.2276], ["Al", 0.5901, 0.9239, 0.9538], ["B", 0.2734, 0.0853, 0.6362], ["O", 0.5204, 0.7911, 0.994], ["O", 0.2819, 0.0092, 0.358], ["B", 0.8157, 0.3561, 0.3169], ["O", 0.5851, 0.2448, 0.948], ["Al", 0.6319, 0.443, 0.4272], ["O", 0.8829, 0.2802, 0.2523], ["O", 0.1332, 0.1959, 0.1824], ["O", 0.6606, 0.6831, 0.7238], ["Al", 0.6634, 0.0355, 0.5443], ["O", 0.3733, 0.434, 0.7708], ["Al", 0.5849, 0.201, 0.3147], ["B", 0.0805, 0.142, 0.5459], ["Al", 0.5523, 0.1912, 0.0834], ["Al", 0.9516, 0.0214, 0.0139], ["Al", 0.6285, 0.6922, 0.0613], ["O", 0.0826, 0.0869, 0.014], ["B", 0.1199, 0.8268, 0.5496], ["O", 0.3589, 0.6527, 0.116], ["O", 0.9135, 0.9569, 0.8791], ["O", 0.1558, 0.6086, 0.0537], ["O", 0.1023, 0.4178, 0.254], ["O", 0.7814, 0.293, 0.6279], ["O", 0.7072, 0.8775, 0.8739], ["O", 0.1852, 0.8307, 0.6453], ["Al", 0.7253, 0.0513, 0.1427], ["B", 0.632, 0.6228, 0.8301], ["O", 0.8807, 0.6817, 0.6454], ["N", 0.6086, 0.0653, 0.3944], ["O", 0.4695, 0.1442, 0.2011], ["O", 0.6341, 0.1399, 0.6498], ["Al", 0.2938, 0.8604, 0.3371], ["O", 0.2474, 0.6022, 0.6219], ["O", 0.958, 0.3198, 0.0582], ["O", 0.5205, 0.3529, 0.1356], ["O", 0.3854, 0.7913, 0.7655], ["N", 0.8499, 0.8762, 0.6977], ["N", 0.5904, 0.9039, 0.6292], ["N", 0.7947, 0.994, 0.4631], ["O", 0.7868, 0.2927, 0.9337], ["O", 0.9243, 0.8879, 0.0808], ["B", 0.1555, 0.1153, 0.1012], ["O", 0.9608, 0.8679, 0.3105], ["B", 0.4515, 0.7455, 0.4321], ["N", 0.8116, 0.4907, 0.7273], ["Al", 0.0018, 0.605, 0.0065], ["Al", 0.455, 0.9276, 0.7156], ["O", 0.5686, 0.5502, 0.1041], ["O", 0.9927, 0.2879, 0.784], ["Al", 0.9302, 0.5911, 0.7842], ["O", 0.72, 0.4063, 0.1118], ["O", 0.6789, 0.1942, 0.1799], ["O", 0.5691, 0.5465, 0.3314], ["O", 0.9222, 0.6147, 0.1282], ["O", 0.4718, 0.9595, 0.8634], ["B", 0.9147, 0.7983, 0.6288], ["Al", 0.7033, 0.8353, 0.7283], ["Al", 0.3303, 0.4666, 0.6134], ["O", 0.2286, 0.3033, 0.8296], ["B", 0.7551, 0.3886, 0.7179], ["O", 0.8486, 0.4662, 0.3307], ["Al", 0.9435, 0.9481, 0.4485], ["Al", 0.3061, 0.7431, 0.6433], ["Al", 0.9347, 0.3502, 0.9122], ["N", 0.4755, 0.3204, 0.3373], ["N", 0.7228, 0.942, 0.2544], ["N", 0.4173, 0.7924, 0.541], ["B", 0.8861, 0.9764, 0.7633], ["Al", 0.8069, 0.2735, 0.1], ["O", 0.4597, 0.5519, 0.6418], ["N", 0.0451, 0.6163, 0.3351], ["Al", 0.3616, 0.0472, 0.2383], ["N", 0.5753, 0.7884, 0.4262], ["B", 0.4489, 0.3529, 0.4559], ["B", 0.6104, 0.4393, 0.1136], ["B", 0.6737, 0.2878, 0.8886], ["O", 0.3135, 0.4291, 0.9694], ["Al", 0.077, 0.771, 0.3324], ["B", 0.7187, 0.0046, 0.3681], ["O", 0.7977, 0.7046, 0.3034], ["O", 0.3851, 0.7012, 0.3477], ["B", 0.5371, 0.8318, 0.5413], ["B", 0.2618, 0.9523, 0.0452], ["O", 0.7492, 0.7857, 0.0787], ["O", 0.5458, 0.367, 0.5244], ["O", 0.7035, 0.5703, 0.4912]]}, "structure_after_r2scan": {"lattice_angstrom": [[11.641, -0.098, -0.174], [-0.098, 11.496, 0.088], [-0.174, 0.088, 11.481]], "sites_fractional": [["O", 0.5793, 0.7271, 0.2152], ["Al", 0.5683, 0.8711, 0.2819], ["Al", 0.0289, 0.2975, 0.1991], ["B", 0.299, 0.3923, 0.8525], ["N", 0.663, 0.3232, 0.7661], ["O", 0.0427, 0.07, 0.4637], ["O", 0.7155, 0.3128, 0.369], ["O", 0.2037, 0.8001, 0.247], ["Al", 0.1289, 0.2922, 0.7024], ["O", 0.5363, 0.5462, 0.826], ["Al", 0.8979, 0.5908, 0.279], ["O", 0.9801, 0.4973, 0.9127], ["O", 0.3454, 0.379, 0.4872], ["B", 0.1463, 0.5457, 0.6567], ["N", 0.2687, 0.8496, 0.9985], ["N", 0.9958, 0.8451, 0.5595], ["O", 0.1687, 0.8275, 0.4521], ["B", 0.4481, 0.3662, 0.2293], ["Al", 0.2924, 0.5198, 0.0797], ["O", 0.013, 0.246, 0.57], ["O", 0.4205, 0.9003, 0.2617], ["O", 0.0718, 0.5902, 0.7239], ["B", 0.0859, 0.5163, 0.3133], ["O", 0.9347, 0.7058, 0.905], ["O", 0.3665, 0.0392, 0.6424], ["Al", 0.7614, 0.5986, 0.6307], ["N", 0.1815, 0.1578, 0.6166], ["O", 0.6875, 0.6446, 0.923], ["Al", 0.8418, 0.8181, 0.9567], ["Al", 0.2429, 0.7387, 0.116], ["Al", 0.6656, 0.6613, 0.3632], ["B", 0.46, 0.5207, 0.7394], ["O", 0.8462, 0.1115, 0.0776], ["O", 0.8778, 0.0876, 0.7194], ["B", 0.6743, 0.2414, 0.6739], ["O", 0.608, 0.0326, 0.0474], ["Al", 0.8381, 0.8278, 0.2084], ["Al", 0.3922, 0.8277, 0.9075], ["N", 0.2604, 0.0475, 0.1136], ["Al", 0.9072, 0.2235, 0.6706], ["O", 0.3715, 0.4552, 0.205], ["O", 0.1662, 0.4291, 0.6315], ["Al", 0.4728, 0.6, 0.2267], ["Al", 0.5878, 0.9226, 0.9512], ["B", 0.2749, 0.0938, 0.6222], ["O", 0.5171, 0.7884, 0.9891], ["O", 0.2907, 0.028, 0.3727], ["B", 0.8194, 0.3486, 0.323], ["O", 0.5888, 0.2421, 0.9454], ["Al", 0.6429, 0.436, 0.4288], ["O", 0.8857, 0.2755, 0.2578], ["O", 0.1339, 0.1959, 0.1873], ["O", 0.6608, 0.6792, 0.7183], ["Al", 0.6635, 0.033, 0.5422], ["O", 0.3681, 0.4381, 0.7578], ["Al", 0.587, 0.1949, 0.3129], ["B", 0.0786, 0.1496, 0.5385], ["Al", 0.5549, 0.1863, 0.0804], ["Al", 0.9498, 0.0225, 0.0167], ["Al", 0.6252, 0.6907, 0.0591], ["O", 0.0808, 0.0889, 0.0152], ["B", 0.1157, 0.8367, 0.5628], ["O", 0.3644, 0.6512, 0.1184], ["O", 0.9069, 0.9587, 0.8813], ["O", 0.1583, 0.6117, 0.0643], ["O", 0.1016, 0.4173, 0.268], ["O", 0.7793, 0.2976, 0.623], ["O", 0.7002, 0.8783, 0.8703], ["O", 0.1881, 0.8351, 0.6559], ["Al", 0.7271, 0.0474, 0.1432], ["B", 0.6304, 0.6204, 0.826], ["O", 0.885, 0.6854, 0.6507], ["N", 0.6057, 0.0532, 0.3898], ["O", 0.4725, 0.1374, 0.1963], ["O", 0.6341, 0.1384, 0.6456], ["Al", 0.2973, 0.8777, 0.372], ["O", 0.2395, 0.6084, 0.607], ["O", 0.9596, 0.3213, 0.0636], ["O", 0.5248, 0.3459, 0.1335], ["O", 0.3889, 0.7939, 0.7561], ["N", 0.8389, 0.8783, 0.6994], ["N", 0.5801, 0.9022, 0.6231], ["N", 0.7951, 0.995, 0.4646], ["O", 0.7889, 0.2949, 0.9348], ["O", 0.9236, 0.8871, 0.0847], ["B", 0.1543, 0.1158, 0.1057], ["O", 0.9618, 0.8653, 0.3155], ["B", 0.4505, 0.7266, 0.4249], ["N", 0.8168, 0.4899, 0.7324], ["Al", 0.0048, 0.6089, 0.0148], ["Al", 0.4535, 0.9373, 0.7128], ["O", 0.569, 0.5459, 0.0991], ["O", 0.9909, 0.2923, 0.7838], ["Al", 0.9369, 0.5932, 0.7877], ["O", 0.7226, 0.4053, 0.1129], ["O", 0.6818, 0.1898, 0.1805], ["O", 0.5866, 0.5327, 0.3216], ["O", 0.9277, 0.6198, 0.137], ["O", 0.4674, 0.9642, 0.8622], ["B", 0.9113, 0.8058, 0.6371], ["Al", 0.694, 0.8335, 0.7255], ["Al", 0.3223, 0.4725, 0.598], ["O", 0.2251, 0.3072, 0.8231], ["B", 0.7572, 0.3888, 0.7173], ["O", 0.8519, 0.4602, 0.3385], ["Al", 0.9433, 0.9526, 0.4484], ["Al", 0.3049, 0.7476, 0.6323], ["Al", 0.9375, 0.3522, 0.9142], ["N", 0.4767, 0.311, 0.3359], ["N", 0.7225, 0.9353, 0.2557], ["N", 0.3999, 0.8043, 0.5117], ["B", 0.8777, 0.9793, 0.7641], ["Al", 0.809, 0.2731, 0.1019], ["O", 0.4503, 0.5642, 0.631], ["N", 0.0481, 0.6165, 0.3484], ["Al", 0.3625, 0.0477, 0.2446], ["N", 0.5727, 0.7761, 0.4294], ["B", 0.4511, 0.3509, 0.4523], ["B", 0.613, 0.4356, 0.1122], ["B", 0.6761, 0.2871, 0.8867], ["O", 0.3104, 0.4434, 0.9567], ["Al", 0.0818, 0.7734, 0.3344], ["B", 0.7183, 0.9992, 0.3676], ["O", 0.7996, 0.7003, 0.3062], ["O", 0.3985, 0.6526, 0.3548], ["B", 0.5259, 0.8346, 0.5299], ["B", 0.2611, 0.9531, 0.048], ["O", 0.7468, 0.7849, 0.0777], ["O", 0.5481, 0.3681, 0.5241], ["O", 0.7089, 0.5666, 0.4936]]}, "run_times": ["r²SCAN and HSE06 on the channel's crystal in our DFT code (8 atoms): 8 s on 16 vCPUs (Intel Xeon).", "melt, quench and vibrations of the glass with PET-MAD, 6 runs (130 atoms): 1,960 to 3,435 s each on 4 vCPUs (AMD EPYC).", "r²SCAN relaxation of the glass in our DFT code, 6 runs (130 atoms): 309 to 910 s each on 16 vCPUs (Intel Xeon).", "levels of the glass in our DFT code, once with HSE06 and twice with dielectric-dependent PBE0, 6 runs (130 atoms): 255 to 357 s each on 16 vCPUs (Intel Xeon).", "melt and quench of the insulator on the channel with PET-MAD, 10 runs (302 atoms): 657 to 2,088 s each on 16 vCPUs (AMD EPYC, Intel Xeon).", "r²SCAN relaxation of the stack in our DFT code, 10 runs (398 atoms): 173 to 529 s each on 16 vCPUs (Intel Xeon)."]}